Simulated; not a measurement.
{"formula": "C18H18ClN3O4", "space_group": "P1", "property": "band gap", "method": {"name": "HSE06, without phonons or spin–orbit coupling, but for the values that name the coupling", "program": "dft", "known_error": "In our tests on crystals of molecules or rare-gas atoms, HSE06's gap was 2 to 4.6 eV narrower than our G₀W₀'s and 3.8 narrower than one measured band gap, though 0.3 above one edge of absorption."}, "notes": ["HSE06's band edges were sought on its k-mesh, at points where the ground state's bands lie at or near their edges, and where its own levels pointed to a narrower gap. So a place that symmetry doesn't fix is usually taken from those bands, and is only rough.", "Coordinates of k are in the reciprocal axes of the conventional cell."], "values": {"band_gap_eV": 4.02, "gap_type": "indirect", "valence_top_at": "near k = (−0.48, 0.29, 0.1)", "conduction_bottom_at": "zone-boundary point k = (0, 0.5, −0.5)", "least_direct_gap_eV": 4.06, "least_direct_gap_at": "zone-boundary point k = (0, 0.5, −0.5)", "band_gap_with_spin_orbit_eV": 4.02}, "structure": {"cell": {"a": 4.649, "b": 5.452, "c": 16.868, "alpha": 97.55, "beta": 96.84, "gamma": 94.16}, "sites": [["C", "1a", 0, 0, 0], ["C", "1a", -0.0222, 0.6436, 0.8008], ["C", "1a", 0.0056, 0.9517, 0.705], ["C", "1a", 0.0605, 0.7031, 0.4257], ["C", "1a", 0.1195, 0.344, 0.2967], ["C", "1a", 0.2461, 0.7533, 0.3701], ["C", "1a", 0.2772, 0.5749, 0.3051], ["C", "1a", 0.4797, 0.6447, 0.2475], ["C", "1a", 0.5267, 0.7057, 0.6052], ["C", "1a", 0.6295, 0.6159, 0.6753], ["C", "1a", 0.6626, 0.9213, 0.5854], ["C", "1a", 0.7126, 0.4667, 0.1417], ["C", "1a", 0.7546, 0.3676, 0.9598], ["C", "1a", 0.871, 0.7372, 0.7268], ["C", "1a", 0.9034, 0.4717, 0.4174], ["C", "1a", 0.9204, 0.2615, 0.0296], ["C", "1a", 0.9032, 0.0448, 0.6352], ["C", "1a", 0.9334, 0.2938, 0.3527], ["H", "1a", 0.0097, 0.214, 0.621], ["H", "1a", 0.0368, 0.8447, 0.4754], ["H", "1a", 0.1011, 0.0071, 0.9451], ["H", "1a", 0.1221, 0.3788, 0.0512], ["H", "1a", 0.0876, 0.8221, 0.0916], ["H", "1a", 0.144, 0.4423, 0.9166], ["H", "1a", 0.1381, 0.2045, 0.246], ["H", "1a", 0.2112, 0.6702, 0.8218], ["H", "1a", 0.3659, 0.9349, 0.3765], ["H", "1a", 0.4009, 0.7956, 0.2164], ["H", "1a", 0.3399, 0.6092, 0.566], ["H", "1a", 0.5264, 0.4488, 0.6917], ["H", "1a", 0.5815, 0.1161, 0.0889], ["H", "1a", 0.5817, 0.9933, 0.5308], ["H", "1a", 0.6956, 0.7085, 0.2798], ["H", "1a", 0.7547, 0.434, 0.4601], ["H", "1a", 0.7992, 0.8751, 0.9853], ["H", "1a", 0.8101, 0.1141, 0.3448], ["O", "1a", 0.1998, 0.911, 0.0569], ["O", "1a", 0.4908, 0.3787, 0.9547], ["O", "1a", 0.504, 0.4338, 0.1892], ["O", "1a", 0.8542, 0.6672, 0.1441], ["N", "1a", 0.7462, 0.2543, 0.0946], ["N", "1a", 0.7975, 0.5333, 0.8395], ["N", "1a", 0.9215, 0.4428, 0.9056], ["Cl", "1a", 0.2972, 0.1145, 0.7683]], "relaxed_in": "r²SCAN+rVV10", "starting_structure": "a measured one from the Crystallography Open Database"}, "ground_state": {"method": "r²SCAN+rVV10", "program": "dft", "energy_above_hull_meV_per_atom": 248, "band_gap_eV": 3.21, "magnetic_order": "none"}, "notes_on_the_results": {"notes": ["Spin–orbit coupling doesn't change the gap in r²SCAN on this structure, and so is taken not to change HSE06's."]}, "run_times": {"this_property": ["HSE06 single point with band energies (44 atoms, 12 k-points, bands at 7 k-points): 31 s on 16 vCPUs (AMD EPYC).", "r²SCAN single point, 2 runs (44 atoms): 10 s (30 k-points) and 23 s (96 k-points) on 16 vCPUs (AMD EPYC).", "r²SCAN single point with band energies, 2 runs (44 atoms, 30 k-points): 19 s (bands at 69 k-points) and 32 s (bands at 45 k-points) on 16 vCPUs.", "r²SCAN+SOC single point with band energies (44 atoms, 30 k-points, with a search for the band edges over many further k-points): 1.9 min on 16 vCPUs (AMD EPYC).", "Together these used 62 vCPU-minutes.", "Of these, the runs added for a study of the band edges with spin–orbit coupling (methods run: r²SCAN, r²SCAN+SOC) used 53 vCPU-minutes.", "A calculation may also rest on runs that weren't added for it."]}}